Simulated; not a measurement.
{"series": "Guests making the same hops into vacancies of amorphous ZrB₂: hop 4, between sites of Zr", "what_changes": "the guest", "about": "These values are gathered from the members' own records, and the series may have further members that aren't given here. A pair of members is compared in the methods that have both. The methods disagree on it if two put it in opposite orders, each by more than any stated margin, and it's otherwise too close to tell if one is within that margin. Signs are counted likewise. A percentage is null where the mean size is within the margin. Agreement between methods doesn't show that they're right.", "quantities": [{"quantity": "the energy of putting the guest on that site, against both elements, in eV", "methods_and_checks": ["Plane-wave PAW DFT, on paths that a learned potential proposed, in cells of 100 to 120 atoms that learned potentials quenched. The other methods are single points on them, and PBEsol's and RPBE's are scaled to their own volumes. This sort of host hasn't been checked. In metallic glasses, changes between guests in the main method's mean activation over the host's own atom missed those in measured activation energies of diffusion by 105% of their size. Sites differ, and one guest's barriers in one host scatter by a median 60% of their mean."], "members": [{"member": "Li", "r²SCAN": 1.28, "PBEsol": 1.44, "RPBE": 1.27}, {"member": "Be", "r²SCAN": 2.0, "PBEsol": 2.02, "RPBE": 1.85}, {"member": "B", "note": "With no vacancy beside it, the guest slid 1.0 Å off the site.", "r²SCAN": 2.66, "PBEsol": 2.8, "RPBE": 2.55}, {"member": "Na", "r²SCAN": 2.97, "PBEsol": 3.22, "RPBE": 3.11}, {"member": "Mg", "r²SCAN": 1.59, "PBEsol": 1.68, "RPBE": 1.6}, {"member": "Si", "r²SCAN": 2.73, "PBEsol": 2.43, "RPBE": 2.53}, {"member": "P", "r²SCAN": 3.04, "PBEsol": 2.94, "RPBE": 2.97}, {"member": "K", "r²SCAN": 5.91, "PBEsol": 5.91, "RPBE": 6.03}, {"member": "Ti", "r²SCAN": -0.56, "PBEsol": -0.51, "RPBE": -0.48}, {"member": "V", "r²SCAN": -0.13, "PBEsol": -0.07, "RPBE": -0.1}, {"member": "Cr"}, {"member": "Mn"}, {"member": "Fe"}, {"member": "Co"}, {"member": "Ni"}, {"member": "Cu", "r²SCAN": 1.87, "PBEsol": 1.84, "RPBE": 1.75}, {"member": "Zn", "r²SCAN": 2.19, "PBEsol": 2.17, "RPBE": 2.12}, {"member": "Ga", "r²SCAN": 2.57, "PBEsol": 2.46, "RPBE": 2.47}, {"member": "Ge", "r²SCAN": 3.5, "PBEsol": 3.23, "RPBE": 3.29}, {"member": "Y", "r²SCAN": 1.3, "PBEsol": 1.22, "RPBE": 1.26}, {"member": "Nb", "r²SCAN": -0.12, "PBEsol": -0.06, "RPBE": -0.11}, {"member": "Mo", "r²SCAN": 0.27, "PBEsol": 0.23, "RPBE": 0.22}, {"member": "Ru", "r²SCAN": 0.63, "PBEsol": 0.64, "RPBE": 0.56}, {"member": "Rh", "r²SCAN": 0.49, "PBEsol": 0.45, "RPBE": 0.41}, {"member": "Pd", "r²SCAN": 1.15, "PBEsol": 1.07, "RPBE": 1.05}, {"member": "Ag", "r²SCAN": 2.79, "PBEsol": 2.59, "RPBE": 2.64}, {"member": "In", "r²SCAN": 3.35, "PBEsol": 3.23, "RPBE": 3.38}, {"member": "Sn", "r²SCAN": 3.95, "PBEsol": 3.67, "RPBE": 3.79}, {"member": "Sb", "r²SCAN": 4.82, "PBEsol": 4.36, "RPBE": 4.49}, {"member": "La", "r²SCAN": 1.87, "PBEsol": 1.74, "RPBE": 1.77}, {"member": "Hf", "r²SCAN": -0.07, "PBEsol": -0.03, "RPBE": 0.01}, {"member": "Ta", "r²SCAN": -0.08, "PBEsol": -0.03, "RPBE": -0.05}, {"member": "Re", "r²SCAN": 0.63, "PBEsol": 0.59, "RPBE": 0.6}, {"member": "Ir", "r²SCAN": 0.61, "PBEsol": 0.6, "RPBE": 0.56}, {"member": "Pt", "r²SCAN": 0.8, "PBEsol": 0.85, "RPBE": 0.77}, {"member": "Au", "r²SCAN": 2.39, "PBEsol": 2.25, "RPBE": 2.27}, {"member": "Bi", "r²SCAN": 5.59, "PBEsol": 5.13, "RPBE": 5.23}]}, {"quantity": "the guest's binding to the vacancy, positive where they attract, in eV", "methods_and_checks": ["Plane-wave PAW DFT, on paths that a learned potential proposed, in cells of 100 to 120 atoms that learned potentials quenched. The other methods are single points on them, and PBEsol's and RPBE's are scaled to their own volumes. This sort of host hasn't been checked. In metallic glasses, changes between guests in the main method's mean activation over the host's own atom missed those in measured activation energies of diffusion by 105% of their size. Sites differ, and one guest's barriers in one host scatter by a median 60% of their mean."], "members": [{"member": "Li", "r²SCAN": 0.05, "PBEsol": 0.04, "RPBE": 0.06}, {"member": "Be", "note": "The guest's places with and without the vacancy are 1.3 Å apart, so the difference between two sites might count as binding."}, {"member": "B", "note": "Its record lists a doubt.", "r²SCAN": -0.64, "PBEsol": -0.61, "RPBE": -0.57}, {"member": "Na", "note": "The guest's places with and without the vacancy are 2.9 Å apart, so the difference between two sites would count as binding."}, {"member": "Mg", "r²SCAN": 0.25, "PBEsol": 0.22, "RPBE": 0.24}, {"member": "Si", "note": "Its record lists a doubt.", "r²SCAN": 0.14, "PBEsol": 0.15, "RPBE": 0.16}, {"member": "P", "note": "Its record lists a doubt.", "r²SCAN": 0.21, "PBEsol": 0.3, "RPBE": 0.28}, {"member": "K", "note": "The guest's places with and without the vacancy are 2.8 Å apart, so the difference between two sites would count as binding."}, {"member": "Ti", "r²SCAN": -0.14, "PBEsol": -0.13, "RPBE": -0.11}, {"member": "V", "note": "Its record lists a doubt.", "r²SCAN": -0.27, "PBEsol": -0.24, "RPBE": -0.23}, {"member": "Cr"}, {"member": "Mn"}, {"member": "Fe"}, {"member": "Co"}, {"member": "Ni"}, {"member": "Cu", "note": "Its record lists a doubt.", "r²SCAN": -0.02, "PBEsol": -0.05, "RPBE": 0.01}, {"member": "Zn", "note": "Its record lists a doubt.", "r²SCAN": 0.3, "PBEsol": 0.25, "RPBE": 0.31}, {"member": "Ga", "note": "Its record lists a doubt.", "r²SCAN": 0.45, "PBEsol": 0.43, "RPBE": 0.45}, {"member": "Ge", "note": "The guest's places with and without the vacancy are 2.1 Å apart, so the difference between two sites would count as binding."}, {"member": "Y", "note": "The guest's places with and without the vacancy are 3.0 Å apart, so the difference between two sites would count as binding."}, {"member": "Nb", "r²SCAN": -0.2, "PBEsol": -0.17, "RPBE": -0.17}, {"member": "Mo", "note": "Its record lists a doubt.", "r²SCAN": -0.26, "PBEsol": -0.24, "RPBE": -0.23}, {"member": "Ru", "r²SCAN": -0.28, "PBEsol": -0.21, "RPBE": -0.24}, {"member": "Rh", "note": "Its record lists a doubt.", "r²SCAN": -0.49, "PBEsol": -0.41, "RPBE": -0.44}, {"member": "Pd", "note": "Its record lists a doubt.", "r²SCAN": -0.19, "PBEsol": -0.2, "RPBE": -0.15}, {"member": "Ag", "note": "Its record lists a doubt.", "r²SCAN": 0.2, "PBEsol": 0.08, "RPBE": 0.18}, {"member": "In", "note": "The guest's places with and without the vacancy are 3.2 Å apart, so the difference between two sites would count as binding."}, {"member": "Sn", "note": "The guest's places with and without the vacancy are 2.2 Å apart, so the difference between two sites would count as binding."}, {"member": "Sb", "note": "The guest's places with and without the vacancy are 2.1 Å apart, so the difference between two sites would count as binding."}, {"member": "La", "note": "The guest's places with and without the vacancy are 2.5 Å apart, so the difference between two sites would count as binding."}, {"member": "Hf", "r²SCAN": -0.02, "PBEsol": -0.01, "RPBE": 0.0}, {"member": "Ta", "r²SCAN": -0.22, "PBEsol": -0.19, "RPBE": -0.18}, {"member": "Re", "note": "Its record lists a doubt.", "r²SCAN": -0.24, "PBEsol": -0.23, "RPBE": -0.21}, {"member": "Ir", "note": "Its record lists a doubt.", "r²SCAN": -0.54, "PBEsol": -0.44, "RPBE": -0.47}, {"member": "Pt", "note": "Its record lists a doubt.", "r²SCAN": -0.28, "PBEsol": -0.25, "RPBE": -0.22}, {"member": "Au", "note": "Its record lists a doubt.", "r²SCAN": 0.2, "PBEsol": 0.11, "RPBE": 0.21}, {"member": "Bi", "note": "The guest's places with and without the vacancy are 2.2 Å apart, so the difference between two sites would count as binding."}]}, {"quantity": "the hop's barrier, in eV", "methods_and_checks": ["Plane-wave PAW DFT, on paths that a learned potential proposed, in cells of 100 to 120 atoms that learned potentials quenched. The other methods are single points on them, and PBEsol's and RPBE's are scaled to their own volumes. This sort of host hasn't been checked. In metallic glasses, changes between guests in the main method's mean activation over the host's own atom missed those in measured activation energies of diffusion by 105% of their size. Sites differ, and one guest's barriers in one host scatter by a median 60% of their mean."], "members": [{"member": "Li", "r²SCAN": 0.18, "PBEsol": 0.18, "RPBE": 0.19}, {"member": "Be", "note": "Its record lists a doubt.", "r²SCAN": 1.16, "PBEsol": 1.16, "RPBE": 1.16}, {"member": "B", "note": "Its record lists a doubt.", "r²SCAN": 1.26, "PBEsol": 1.1, "RPBE": 1.19}, {"member": "Na", "note": "From both sites the guest relaxed to within 1 Å of one place, so it makes no hop between them."}, {"member": "Mg", "r²SCAN": 0.2, "PBEsol": 0.14, "RPBE": 0.18}, {"member": "Si", "note": "Its record lists a doubt.", "r²SCAN": 0.46, "PBEsol": 0.43, "RPBE": 0.45}, {"member": "P", "note": "Its record lists a doubt.", "r²SCAN": 0.48, "PBEsol": 0.41, "RPBE": 0.45}, {"member": "K", "note": "From both sites the guest relaxed to within 1 Å of one place, so it makes no hop between them."}, {"member": "Ti", "r²SCAN": 1.66, "PBEsol": 1.62, "RPBE": 1.6}, {"member": "V", "note": "Its record lists a doubt.", "r²SCAN": 1.99, "PBEsol": 2.35, "RPBE": 2.15}, {"member": "Cr"}, {"member": "Mn"}, {"member": "Fe"}, {"member": "Co"}, {"member": "Ni"}, {"member": "Cu", "note": "Its record lists a doubt.", "r²SCAN": 1.04, "PBEsol": 1.09, "RPBE": 0.97}, {"member": "Zn", "note": "Its record lists a doubt.", "r²SCAN": 0.85, "PBEsol": 0.8, "RPBE": 0.75}, {"member": "Ga", "note": "Its record lists a doubt.", "r²SCAN": 0.53, "PBEsol": 0.47, "RPBE": 0.42}, {"member": "Ge", "note": "Its record lists a doubt.", "r²SCAN": 0.32, "PBEsol": 0.24, "RPBE": 0.23}, {"member": "Y", "note": "From both sites the guest relaxed to within 1 Å of one place, so it makes no hop between them."}, {"member": "Zr", "r²SCAN": 0.85, "PBEsol": 0.74, "RPBE": 0.92}, {"member": "Nb", "r²SCAN": 2.35, "PBEsol": 2.17, "RPBE": 2.31}, {"member": "Mo", "note": "Its record lists a doubt.", "r²SCAN": 2.69, "PBEsol": 2.73, "RPBE": 2.64}, {"member": "Ru", "r²SCAN": 2.26, "PBEsol": 2.38, "RPBE": 2.2}, {"member": "Rh", "note": "Its record lists a doubt.", "r²SCAN": 1.51, "PBEsol": 1.69, "RPBE": 1.47}, {"member": "Pd", "note": "Its record lists a doubt.", "r²SCAN": 0.92, "PBEsol": 1.0, "RPBE": 0.88}, {"member": "Ag", "note": "Its record lists a doubt.", "r²SCAN": 0.23, "PBEsol": 0.31, "RPBE": 0.21}, {"member": "In", "note": "From both sites the guest relaxed to within 1 Å of one place, so it makes no hop between them."}, {"member": "Sn", "note": "From both sites the guest relaxed to within 1 Å of one place, so it makes no hop between them."}, {"member": "Sb", "note": "From both sites the guest relaxed to within 1 Å of one place, so it makes no hop between them."}, {"member": "La", "note": "From both sites the guest relaxed to within 1 Å of one place, so it makes no hop between them."}, {"member": "Hf", "r²SCAN": 1.22, "PBEsol": 1.04, "RPBE": 1.19}, {"member": "Ta", "r²SCAN": 2.7, "PBEsol": 2.44, "RPBE": 2.58}, {"member": "Re", "note": "Its record lists a doubt.", "r²SCAN": 3.14, "PBEsol": 3.18, "RPBE": 3.05}, {"member": "Ir", "note": "Its record lists a doubt.", "r²SCAN": 1.87, "PBEsol": 1.97, "RPBE": 1.8}, {"member": "Pt", "note": "Its record lists a doubt.", "r²SCAN": 1.35, "PBEsol": 1.33, "RPBE": 1.26}, {"member": "Au", "note": "Its record lists a doubt.", "r²SCAN": 0.79, "PBEsol": 0.77, "RPBE": 0.7}, {"member": "Bi", "note": "From both sites the guest relaxed to within 1 Å of one place, so it makes no hop between them."}]}, {"quantity": "the energy of forming the vacancy beside the guest and making the hop, over that for the host's own atom, in eV", "methods_and_checks": ["Plane-wave PAW DFT, on paths that a learned potential proposed, in cells of 100 to 120 atoms that learned potentials quenched. The other methods are single points on them, and PBEsol's and RPBE's are scaled to their own volumes. This sort of host hasn't been checked. In metallic glasses, changes between guests in the main method's mean activation over the host's own atom missed those in measured activation energies of diffusion by 105% of their size. Sites differ, and one guest's barriers in one host scatter by a median 60% of their mean."], "members": [{"member": "Li", "r²SCAN": -0.72, "PBEsol": -0.6, "RPBE": -0.79}, {"member": "Be", "note": "The guest's places with and without the vacancy are 1.3 Å apart, so the difference between two sites might count as binding."}, {"member": "B", "note": "Its record lists a doubt.", "r²SCAN": 1.05, "PBEsol": 0.97, "RPBE": 0.84}, {"member": "Na", "note": "From both sites the guest relaxed to within 1 Å of one place, so it makes no hop between them."}, {"member": "Mg", "r²SCAN": -0.9, "PBEsol": -0.83, "RPBE": -0.97}, {"member": "Si", "note": "Its record lists a doubt.", "r²SCAN": -0.53, "PBEsol": -0.46, "RPBE": -0.63}, {"member": "P", "note": "Its record lists a doubt.", "r²SCAN": -0.58, "PBEsol": -0.63, "RPBE": -0.75}, {"member": "K", "note": "From both sites the guest relaxed to within 1 Å of one place, so it makes no hop between them."}, {"member": "Ti", "r²SCAN": 0.95, "PBEsol": 1.0, "RPBE": 0.79}, {"member": "V", "note": "Its record lists a doubt.", "r²SCAN": 1.41, "PBEsol": 1.84, "RPBE": 1.46}, {"member": "Cr"}, {"member": "Mn"}, {"member": "Fe"}, {"member": "Co"}, {"member": "Ni"}, {"member": "Cu", "note": "Its record lists a doubt.", "r²SCAN": 0.22, "PBEsol": 0.4, "RPBE": 0.04}, {"member": "Zn", "note": "Its record lists a doubt.", "r²SCAN": -0.3, "PBEsol": -0.2, "RPBE": -0.48}, {"member": "Ga", "note": "Its record lists a doubt.", "r²SCAN": -0.77, "PBEsol": -0.71, "RPBE": -0.95}, {"member": "Ge", "note": "The guest's places with and without the vacancy are 2.1 Å apart, so the difference between two sites would count as binding."}, {"member": "Y", "note": "From both sites the guest relaxed to within 1 Å of one place, so it makes no hop between them."}, {"member": "Nb", "r²SCAN": 1.71, "PBEsol": 1.6, "RPBE": 1.56}, {"member": "Mo", "note": "Its record lists a doubt.", "r²SCAN": 2.1, "PBEsol": 2.23, "RPBE": 1.95}, {"member": "Ru", "r²SCAN": 1.69, "PBEsol": 1.84, "RPBE": 1.53}, {"member": "Rh", "note": "Its record lists a doubt.", "r²SCAN": 1.15, "PBEsol": 1.35, "RPBE": 0.99}, {"member": "Pd", "note": "Its record lists a doubt.", "r²SCAN": 0.26, "PBEsol": 0.46, "RPBE": 0.11}, {"member": "Ag", "note": "Its record lists a doubt.", "r²SCAN": -0.83, "PBEsol": -0.51, "RPBE": -0.89}, {"member": "In", "note": "From both sites the guest relaxed to within 1 Å of one place, so it makes no hop between them."}, {"member": "Sn", "note": "From both sites the guest relaxed to within 1 Å of one place, so it makes no hop between them."}, {"member": "Sb", "note": "From both sites the guest relaxed to within 1 Å of one place, so it makes no hop between them."}, {"member": "La", "note": "From both sites the guest relaxed to within 1 Å of one place, so it makes no hop between them."}, {"member": "Hf", "r²SCAN": 0.39, "PBEsol": 0.3, "RPBE": 0.28}, {"member": "Ta", "r²SCAN": 2.07, "PBEsol": 1.89, "RPBE": 1.85}, {"member": "Re", "note": "Its record lists a doubt.", "r²SCAN": 2.53, "PBEsol": 2.67, "RPBE": 2.34}, {"member": "Ir", "note": "Its record lists a doubt.", "r²SCAN": 1.56, "PBEsol": 1.66, "RPBE": 1.35}, {"member": "Pt", "note": "Its record lists a doubt.", "r²SCAN": 0.77, "PBEsol": 0.84, "RPBE": 0.56}, {"member": "Au", "note": "Its record lists a doubt.", "r²SCAN": -0.26, "PBEsol": -0.08, "RPBE": -0.42}, {"member": "Bi", "note": "From both sites the guest relaxed to within 1 Å of one place, so it makes no hop between them."}]}]}